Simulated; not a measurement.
{"formula": "Eu6IO12", "space_group": "R-3", "property": "magnetic ground state among collinear orders", "method": {"name": "r²SCAN", "program": "dft", "known_error": "On compounds whose moments are Eu's in our tests, it told rightly whether a magnet has a net moment or is an antiferromagnet in 40 of 65, gave a net moment to 25 of the 51 antiferromagnets, and gave moments to all 6 that have no magnetic order. Its competing phases and elements may have used any of our builds. Put on one zero, their energies agreed within 0.13 meV per atom in nine of ten, but about one magnetic run in fifty ended in another state."}, "notes": ["The moments are spins alone, and a site's is that within a sphere whose radius is about 0.4 of its atom's shortest bond.", "A label such as O1 counts that element's sites, in the structure's order.", "The values with spin–orbit coupling rest on a further run, with no atom moved and the spins started along c. All the others leave it out.", "The polarisation is averaged over about 0.1 eV.", "r²SCAN can make the volume of a compound of divalent Eu 5% too small. It also binds trivalent Eu too weakly, by about 0.6 eV for each Eu atom beyond its usual error, in our test against measurement.", "r²SCAN can choose the wrong magnetic order in a metal."], "caution": "Some of these results are doubtful; see the notes after them.", "values": {"magnetic_order": "ferromagnetic", "kind_of_order_is_decided_in_this_method": true, "net_moment_μB_per_formula_unit": 37.0, "magnetisation_T": 1.54, "site_moments_μB": {"Eu": 6.05, "O1": -0.12}, "spin_polarisation_at_fermi_level_percent": 100, "whole_band_gap_of_the_insulating_spin_eV": 2.94, "with_spin_orbit": {"sizes_of_spin_moments_μB": {"Eu": 6.02}, "net_spin_moment_μB_per_formula_unit": 36.86}, "without_it_on_the_same_k_points": {"sizes_of_spin_moments_μB": {"Eu": 6.05}, "net_spin_moment_μB_per_formula_unit": 37.0}, "list_of_orders": [{"order": "parallel spins", "energy_meV_per_magnetic_atom": 0}, {"order": "spins opposed in 2/3 of the Eu–Eu pairs at 3.66 Å and none at 3.71 Å", "energy_meV_per_magnetic_atom": 11.0}, {"order": "spins opposed in 2/9 of the Eu–Eu pairs at 3.66 Å and 1/3 at 3.71 Å", "energy_meV_per_magnetic_atom": 12.3}, {"order": "spins opposed in all of the Eu–Eu pairs at 3.66 Å and all at 3.71 Å", "energy_meV_per_magnetic_atom": 17.5}]}, "structure": {"cell": {"a": 10.005, "c": 9.668}, "sites": [["Eu", "18f", 0.0423, 0.2517, 0.6455], ["I", "3a", 0, 0, 0], ["O", "18f", 0.0322, 0.227, 0.4029], ["O", "18f", 0.0435, 0.1765, 0.8921]], "relaxed_in": "r²SCAN", "starting_structure": "a guess, made by putting other elements into another crystal's structure, and relaxing or resizing it with learned potentials"}, "ground_state": {"method": "r²SCAN", "program": "dft", "energy_above_hull_meV_per_atom": 0}, "notes_on_the_results": {"notes": ["By their coarse meshes of k-points, the list's energies can be several meV off.", "Its Eu has a moment of about 6 μB, which marks it as trivalent, or nearly so. The real trivalent ion has no moment in its ground state, since its orbital moment, which is left out here, cancels its spin. r²SCAN also puts its one empty majority-spin 4f level at or just above the Fermi level, which closes any real gap or makes it far too narrow.", "This is the lowest state found from ten collinear starts. The list's distances and energies, per Eu, are from rougher runs with fewer k-points, on the structure relaxed from parallel spins. With the full k-points, and relaxed only where that promised a gain, the best other state lies 11.0 meV per Eu higher. The list leaves out further states, from +18.5 up.", "It is a half-metal, with its gap in the minority spin. r²SCAN puts europium's filled 4f states too high, which often closes a gap, and then makes its magnetic order and spin polarisation unreliable. In that functional the crystal's electrons nearly fill whole bands, so the real one may well be a semiconductor."]}}